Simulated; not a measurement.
{"formula": "Rb4SnS4", "space_group": "P-43n", "property": "band gap under pressure", "method": {"name": "r²SCAN+rVV10, from cells of slightly less and more volume with the shape and atoms relaxed, at 0 K", "program": "dft", "known_error": "In our tests of r²SCAN on nine mostly stiff crystals without moments, the gap's dE/d ln V was on average 1.0 eV from the measured one and its dE/dP 7 meV per GPa, though a soft crystal's error per GPa can be many times that."}, "notes": ["The slopes leave out spin–orbit coupling, which can change them.", "The remaining notes are on the crystal's structure and ground state.", "The gap in r²SCAN+rVV10 is typically 20 to 30% too narrow, by our tests."], "caution": "The crystal's structure or ground state is in some doubt; see the notes after the results.", "structure": {"cell": {"a": 13.425}, "sites": [["Rb", "8e", 0.1534, 0.1534, 0.1534], ["Rb", "24i", 0.085, 0.3475, 0.8629], ["Sn", "2a", 0, 0, 0], ["Sn", "6c", 0.25, 0.5, 0], ["S", "8e", 0.3971, 0.3971, 0.3971], ["S", "24i", 0.0994, 0.3474, 0.612]], "relaxed_in": "r²SCAN+rVV10", "starting_structure": "a measured one from the Crystallography Open Database"}, "values": {"gap_slope_with_pressure_meV_per_GPa": 132, "gap_slope_with_log_volume_eV": -3.01, "least_direct_gap_slope_with_log_volume_eV": -3.01, "hydrostatic_bulk_modulus_GPa": 22.8}, "ground_state": {"method": "r²SCAN+rVV10", "program": "dft", "energy_above_hull_meV_per_atom": 0, "band_gap_eV": 3.0, "band_gap_with_spin_orbit_eV": 3.0, "magnetic_order": "none"}, "notes_on_the_results": {"notes": ["With 2% less and more volume (steps of 0.02 in ln V), and the shape and atoms relaxed, the pressure changes by +0.48 and −0.43 GPa, which is a bulk modulus of 22.8 GPa.", "The r²SCAN+rVV10 gap changes by +61 meV when squeezed and by −59 meV when stretched, so dE/d ln V is −3.01 eV and dE/dP is 132.1 meV per GPa.", "The gap stays direct, so the least direct gap has nearly the same slope.", "The remaining notes are on the crystal's structure and ground state.", "Learned potentials relaxed some other structures of this formula and put them higher, and DFT didn't calculate them, so one may still be lower."]}, "run_times": {"this_property": ["r²SCAN+rVV10 relaxation in a fixed cell, 3 runs (72 atoms, 3×3×3 k-mesh): from 25 s (1 step) to 61 s (4 steps) on 16 vCPUs (AMD EPYC), summing to 2.3 min.", "r²SCAN+rVV10 single point with band energies, 6 runs (72 atoms, 4 k-points, bands at 20 k-points): 45 s to 2.2 min each on 16 vCPUs, summing to 8.1 min.", "Together these used 2.8 vCPU-hours."]}}